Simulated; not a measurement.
{"formula": "RbAuBr3", "space_group": "C2/m", "property": "relaxed structure and formation energy", "method": {"name": "r²SCAN+rVV10", "program": "dft", "known_error": "On compounds with a large volume per atom in our tests, it missed measured formation enthalpies by 0.06 eV per atom and volumes by 1.7% on average. Its competing phases and elements may have used one too. Put on one zero, their energies agreed within 0.13 meV per atom in nine of ten, but about one magnetic run in fifty ended in another state."}, "notes": ["The values with spin–orbit coupling rest on a further run, with no atom moved. All the others leave it out.", "The hull is built from a list of measured and predicted phases of these elements, in the same method. Most of those were relaxed by a learned potential and then loosely by DFT, which in a few left the potential's cell as it was.", "In our tests the cohesive energies of 22 transition metals missed by 0.4 eV per atom on average, and a compound carries its elements' errors in proportion.", "A label such as Au1 counts that element's sites, in the structure's order.", "The formation energy is relative to bcc Rb, fcc Au and solid Br₂."], "caution": "Some of these results are doubtful; see the notes after them.", "structure": {"cell": {"a": 12.755, "b": 7.342, "c": 8.022, "beta": 120.34}, "sites": [["Rb", "4i", 0.2346, 0, 0.7326], ["Au", "2a", 0, 0, 0], ["Au", "2d", 0, 0.5, 0.5], ["Br", "4i", 0.221, 0, 0.1534], ["Br", "8j", 0.0308, 0.2618, 0.3083]], "relaxed_in": "r²SCAN+rVV10", "before_relaxation": {"source": "a calculated one from the Materials Project", "space_group": "C2/m", "cell": {"a": 12.7, "b": 7.401, "c": 8.286, "beta": 118.67}, "sites": [["Rb", "4i", 0.2277, 0, 0.7284], ["Au", "2a", 0, 0, 0], ["Au", "2d", 0, 0.5, 0.5], ["Br", "4i", 0.218, 0, 0.142], ["Br", "8j", 0.0358, 0.2639, 0.3187]]}}, "values": {"formation_energy_eV_per_atom": -0.961, "energy_above_hull_meV_per_atom": 0, "cohesive_energy_eV_per_atom": 2.78, "band_gap_eV": 0.43, "gap_is_direct": false, "least_direct_gap_eV": 0.51, "density_g_per_cm3": 5.35, "volume_Å3_per_atom": 32.42, "magnetic_order": "none", "formation_energy_with_spin_orbit_eV_per_atom": -0.955, "band_gap_with_spin_orbit_eV": 0.39, "least_direct_gap_with_spin_orbit_eV": 0.47, "dimensions_of_bonding": 3, "is_polar": false, "nearest_neighbours_Å": {"Au–Br": 2.44, "Rb–Br": 3.47}, "neighbours": {"Rb": "9 Br (1 at 3.47, 4 at 3.62 and 4 at 3.76 Å)", "Au1": "6 Br (2 at 2.44 and 4 at 3.00 Å, the nearest two 180° apart)", "Au2": "6 Br (4 at 2.49 and 2 at 3.22 Å) [AuBr₄ square]", "Br1": "2 Au at 2.44 and 3.22 Å and 3 Rb (1 at 3.47 and 2 at 3.76 Å)", "Br2": "2 Au at 2.49 and 3.00 Å (165° apart) and 3 Rb (2 at 3.62 and 1 at 3.76 Å)"}, "lowest_mixture_of_other_formulas": [{"formula": "Rb3Au3Br8", "space_group": "C2/c", "share_of_atoms": 0.7, "formation_energy_eV_per_atom": -0.998, "structure_is_from": "the Materials Project"}, {"formula": "RbAuBr4", "space_group": "P2_1/c", "share_of_atoms": 0.3, "formation_energy_eV_per_atom": -0.855, "structure_is_from": "the Materials Project"}], "energy_above_that_mixture_meV_per_atom": -6}, "measured": ["Measured at an unlisted temperature: a = 12.689 Å, b = 7.243 Å, c = 8.520 Å and β = 119.95° (Strähle et al., Zeitschrift für anorganische und allgemeine Chemie, 1979; COD 1510367). The relaxed volume is 4.4% smaller. In the measured cell, the relaxed fractional coordinates put the farthest atom 0.35 Å from its measured place. One Au atom's 2 nearest Br in the measured crystal lie at a mean of 2.29 Å, and in the relaxed one the same atoms lie at a mean of 2.44 Å. Either the calculation or the measurement may be at fault, since published coordinates are often much less sure than the cell.", "Measured: volume 33.93 Å³/atom (diffraction)."], "notes_on_the_results": {"notes": ["DFT reaches this structure both by itself and after a learned potential has taken the relaxation's first steps. No distortion of lower symmetry was looked for, except any that an order of spins or orbitals brings, so the crystal may be unstable against one.", "With a gap as narrow as this crystal's, r²SCAN+rVV10 can put the wrong valley lowest, as it does in Ge.", "Through its 6 Br, each Au shares corners with 6 Au (Au–Br–Au 158 to 165°). That count leaves out Rb.", "Another structure of this formula, one built by analogy with a form of CsAuBr₃, in space group I4/mmm, lies 2 meV per atom above the crystal, which counts as a tie, and has nearly the same volume.", "The relaxed crystal is itself among the listed phases, one from the Materials Project, and the Materials Project or the COD lists a sample in its space group.", "No moments survive from a start with parallel spins.", "The band gap is indirect, from a point near k = (0.44, 0, −0.4) to a point near k = (0, 0.5, 0). The least direct gap lies at a point near k = (0, 0.47, 0). Here k is in the reciprocal axes of the conventional cell.", "In r²SCAN+rVV10, a gap as narrow as this crystal's is often half the real one, or less."]}, "run_times": {"relaxation_and_ground_state": ["The learned potential PET-MAD, first guess at the structure, which DFT may not use (10 atoms): 12 s on 4 vCPUs (Intel Xeon).", "r²SCAN+rVV10 single point, 3 runs (10 atoms): from 11 s (3×3×3 k-mesh, spin-polarised) to 12 s (36 k-points) on 4 vCPUs (AMD EPYC), summing to 35 s.", "r²SCAN+rVV10 single point, 3 runs (10 atoms): from 10 s to 12 s (both of those: 128 k-points) on 16 vCPUs (AMD EPYC), summing to 33 s.", "r²SCAN+rVV10 relaxation, 2 runs (10 atoms): 6 s (30 k-points, 2 steps) and 17 s (60 k-points, 8 steps) on 16 vCPUs (AMD EPYC).", "r²SCAN+rVV10 relaxation (10 atoms, 24 k-points, 5 steps): 15 s on 4 vCPUs (AMD EPYC).", "r²SCAN+rVV10 single point with band energies, 2 runs (10 atoms, 72 k-points): 6 s (bands at 20 k-points) and 14 s (bands at 115 k-points) on 16 vCPUs (AMD EPYC).", "r²SCAN+rVV10 single point with band energies (10 atoms, 72 k-points, bands at 15 k-points): 14 s on 4 vCPUs (AMD EPYC).", "r²SCAN+rVV10+SOC single point with band energies (10 atoms, 36 k-points, bands at 10 k-points): 12 s on 16 vCPUs (AMD EPYC).", "Together these used 29 vCPU-minutes."]}}